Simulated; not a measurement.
{"formula": "Sc2RhPt9", "space_group": "P4/mmm", "property": "electric field gradients and quadrupole couplings", "method": {"name": "r²SCAN", "program": "dft", "known_error": "These runs use the DFT code's usual PAW data, as the ground state did."}, "notes": ["The gradients are for atoms at rest. Vzz is the tensor's principal value of largest size. A coupling is the size of eQVzz/h, for the isotope's tabulated quadrupole moment Q (Stone, IAEA, INDC(NDS)-0833, 2021). A site's number counts its element's sites in the structure's order.", "Spin–orbit coupling is left out, which can move the gradients at and beside Pt. In our tests it moved some heavy elements' by next to nothing, and Bi's in Bi₂Se₃ by over half.", "The gradients are those of the magnetic state, whose order, uneven filling of the orbitals or slight distortion can give a site a gradient or an asymmetry that the structure's symmetry forbids. Where it makes a site's atoms differ, the largest is given. An NQR line leaves out the hyperfine field of that order, which would split it.", "The remaining notes are on the crystal's structure and ground state.", "The magnetic orders were compared without spin–orbit coupling, which is strong on Rh, and can change which is lowest.", "r²SCAN can give a metal moments that are too large, or that the real one lacks, and can choose the wrong order."], "caution": "Some of these results are doubtful; see the notes after them.", "structure": {"cell": {"a": 3.953, "c": 11.93}, "sites": [["Sc", "2g", 0, 0, 0.3327], ["Rh", "1a", 0, 0, 0], ["Pt", "1c", 0.5, 0.5, 0], ["Pt", "2e", 0, 0.5, 0.5], ["Pt", "2h", 0.5, 0.5, 0.3322], ["Pt", "4i", 0, 0.5, 0.1641]], "relaxed_in": "r²SCAN", "starting_structure": "a calculated one from the Alexandria database"}, "values": {"sites": {"Sc": {"Vzz_1e21_V_per_m2": -0.3, "asymmetry": 0.0, "isotope": "45Sc", "quadrupole_coupling_size_MHz": 1.62, "highest_NQR_line_MHz": 0.347}, "Rh": {"Vzz_1e21_V_per_m2": 1.46, "asymmetry": 0.0}, "Pt1": {"Vzz_1e21_V_per_m2": 2.93, "asymmetry": 0.0, "Vzz_axis": "along c"}, "Pt2": {"Vzz_1e21_V_per_m2": -8.66, "asymmetry": 0.86, "Vzz_axis": "at right angles to c"}, "Pt3": {"Vzz_1e21_V_per_m2": -9.77, "asymmetry": 0.0, "Vzz_axis": "along c"}, "Pt4": {"Vzz_1e21_V_per_m2": -2.94, "asymmetry": 0.43, "Vzz_axis": "at right angles to c"}}}, "ground_state": {"method": "r²SCAN", "program": "dft", "energy_above_hull_meV_per_atom": 28, "magnetic_order": "ferromagnetic"}, "notes_on_the_results": {"notes": ["At Pt1, a coarser mesh of k-points changes the gradient by 10%.", "At Pt4, a coarser mesh of k-points changes the gradient by 7%.", "By Löwdin's projections in the DFT code, Pt2's d orbitals hold 9.00 electrons, and dxy + dx²−y² − (dxz + dyz)/2 − dz² is +0.07, with z along the axis of Vzz; Pt3's d orbitals hold 8.99 electrons, and dxy + dx²−y² − (dxz + dyz)/2 − dz² is +0.08, with z along the axis of Vzz; Pt4's d orbitals hold 8.96 electrons, and dxy + dx²−y² − (dxz + dyz)/2 − dz² is +0.04, with z along the axis of Vzz. These counts move charge from anions to cations, so they compare only between sites with like neighbours, and to about 0.03 electron. A positive imbalance makes Vzz more positive, but uneven p orbitals, which aren't counted, often outweigh it.", "The gradient at Pt1, Pt2, Pt3 and Pt4 is what is left of large parts that cancel.", "At Sc and Rh, a coarser mesh of k-points may change the gradient by up to a quarter, or by 0.04 × 10²¹ V/m² where it is small.", "We haven't compared a gradient at Pt1, Pt2, Pt3 and Pt4 with measurement, so the known error doesn't cover it.", "Where the asymmetry is near 1, Vzz's sign and axis say little."]}, "run_times": {"this_property": ["r²SCAN single point with electric field gradients (12 atoms, 1,014 k-points, spin-polarised): 43 s on 16 vCPUs (Intel Xeon).", "r²SCAN single point with electric field gradients on a coarser k-mesh as a check (12 atoms, 486 k-points, spin-polarised): 2.0 min on 4 vCPUs (Intel Xeon).", "r²SCAN single point (12 atoms, 648 k-points, spin-polarised): 63 s on 16 vCPUs (Intel Xeon).", "Together these used 36 vCPU-minutes."]}}